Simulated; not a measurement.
{"formula": "Bi2Si3O9", "space_group": "P6_3/m", "property": "infrared spectrum", "method": {"name": "r²SCAN, from the harmonic vibrations at Γ and the Born charges", "program": "dft", "known_error": "In our tests of r²SCAN on 200 measured infrared and Raman lines of 41 crystals, half of the frequencies were within 1.6% and nine in ten within 7%, soft ones worst, but no intensity was compared with a measurement."}, "notes": ["By symmetry, the optical modes are 8Ag + 6E1g + 8E2g, seen in Raman spectra alone; 5Au + 7E1u, seen in infrared spectra alone; and 6Bg + 8Bu + 6E2u, seen in neither.", "The lines are at their harmonic, transverse frequencies. Stability away from Γ wasn't calculated. Only some are described one by one, mostly the strongest. Intensities are areas, averaged over directions and for a mole of the formula as it's written. A relative one has the largest as 100, and is null where symmetry forbids the line. Brackets give the direction of the field that is absorbed. Only the main shares of the kinetic energy are given. A line with no motion named may still stretch bonds.", "The values leave out spin–orbit coupling.", "The remaining notes are on the crystal's structure and ground state.", "With spin–orbit coupling a gap in r²SCAN is usually too narrow, so it needn't be nearer the real one than the gap without."], "values": {"infrared_active_lines": 12, "strongest_line_cm-1": 957, "its_intensity_km_per_mol": 3530, "total_intensity_km_per_mol": 12845, "highest_polar_longitudinal_frequency_cm-1": 1101, "lines": [{"frequency_cm-1": 63, "symmetry": "E2u", "relative_intensity": null, "raman_active": false, "kinetic_energy": "Bi 91%"}, {"frequency_cm-1": 152, "symmetry": "E1u (⊥ c)", "relative_intensity": 25, "raman_active": false, "kinetic_energy": "O 44%, Bi 33%, Si 23%", "motion": "shifts Si₃O₉ groups"}, {"frequency_cm-1": 210, "symmetry": "Au (∥ c)", "relative_intensity": 11, "raman_active": false, "kinetic_energy": "O 65%, Bi 27%"}, {"frequency_cm-1": 363, "symmetry": "E1u (⊥ c)", "relative_intensity": 15, "raman_active": false, "kinetic_energy": "O 96%", "motion": "bends Si₃O₉ groups"}, {"frequency_cm-1": 417, "symmetry": "E1u (⊥ c)", "relative_intensity": 27, "raman_active": false, "kinetic_energy": "O 59%, Si 40%", "motion": "bends Si₃O₉ groups"}, {"frequency_cm-1": 742, "symmetry": "E1u (⊥ c)", "relative_intensity": 48, "raman_active": false, "kinetic_energy": "Si 57%, O 43%", "motion": "stretches Si–O"}, {"frequency_cm-1": 914, "symmetry": "E1u (⊥ c)", "relative_intensity": 68, "raman_active": false, "kinetic_energy": "O 69%, Si 31%", "motion": "stretches Si–O symmetrically"}, {"frequency_cm-1": 957, "symmetry": "Au (∥ c)", "relative_intensity": 100, "raman_active": false, "kinetic_energy": "O 61%, Si 39%", "motion": "stretches Si–O antisymmetrically"}, {"frequency_cm-1": 1030, "symmetry": "E1u (⊥ c)", "relative_intensity": 58, "raman_active": false, "kinetic_energy": "O 84%, Si 16%", "motion": "stretches Si–O"}, {"frequency_cm-1": 1078, "symmetry": "Bg", "relative_intensity": null, "raman_active": false, "kinetic_energy": "O 58%, Si 42%", "motion": "stretches Si–O antisymmetrically"}], "all_absorbing_lines_cm-1": [138, 152, 210, 286, 363, 397, 417, 542, 742, 914, 957, 1030], "their_relative_intensities": [1, 25, 11, 4, 15, 1, 27, 4, 48, 68, 100, 58]}, "structure": {"cell": {"a": 6.844, "c": 9.509}, "sites": [["Bi", "4f", "1/3", "2/3", 0.0253], ["Si", "6h", 0.2793, 0.0653, 0.25], ["O", "6h", 0.0565, 0.8102, 0.25], ["O", "12i", 0.0787, 0.6632, 0.6086]], "relaxed_in": "r²SCAN", "starting_structure": "a calculated one from the Materials Project"}, "ground_state": {"method": "r²SCAN", "program": "dft", "energy_above_hull_meV_per_atom": 3, "magnetic_order": "none"}, "notes_on_the_results": {"notes": ["The Born charges, as means over directions and each element's atoms, are 4.08 for Bi, 3.52 for Si and −2.08 for O.", "The remaining notes are on the crystal's structure and ground state.", "Without spin–orbit coupling, a wide gap in r²SCAN of an oxide of Bi is typically within about 10% of the measured edge of absorption."]}, "run_times": {"this_property": ["r²SCAN DFPT Γ-point phonons, permittivity and Born charges with their ground state (28 atoms, 48 k-points): 4.4 min on 16 vCPUs (AMD EPYC)."]}}